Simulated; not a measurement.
{"formula": "K3Y2BiS6", "space_group": "C2/m", "property": "electric field gradients and quadrupole couplings", "method": {"name": "r²SCAN+rVV10", "program": "dft", "known_error": "In our tests on 74 crystals, 83 quadrupole couplings of various elements lay typically 10% from the measured ones, and within 25% four times in five, though small ones can be far off."}, "notes": ["The gradients are for atoms at rest. Vzz is the tensor's principal value of largest size. A coupling is the size of eQVzz/h, for the isotope's tabulated quadrupole moment Q (Stone, IAEA, INDC(NDS)-0833, 2021, and for Bi arXiv:2503.19488). A site's number counts its element's sites in the structure's order. The gradients are calculated with harder PAW data than usual, which can change the gradients at elements other than Bi by about a tenth.", "Spin–orbit coupling is left out, which can move the gradients at and beside Bi. In our tests it moved some heavy elements' by next to nothing, and Bi's in Bi₂Se₃ by over half.", "The remaining notes are on the crystal's structure and ground state.", "Without spin–orbit coupling, the gap in r²SCAN+rVV10 of a compound of Pb, Bi or Po can be far wider than the real one, as it is in PbTe and Bi₂Te₃.", "With spin–orbit coupling a gap in r²SCAN+rVV10 is usually too narrow, so it needn't be nearer the real one than the gap without."], "values": {"sites": {"K1": {"Vzz_1e21_V_per_m2": -1.65, "asymmetry": 0.13, "isotope": "39K", "quadrupole_coupling_size_MHz": 2.4, "highest_NQR_line_MHz": 1.2}, "K2": {"Vzz_1e21_V_per_m2": -1.64, "asymmetry": 0.06, "isotope": "39K", "quadrupole_coupling_size_MHz": 2.38, "highest_NQR_line_MHz": 1.19}, "Y": {"Vzz_1e21_V_per_m2": 1.86, "asymmetry": 0.0}, "Bi": {"Vzz_1e21_V_per_m2": -4.65, "asymmetry": 0.01, "Vzz_axis": "at 58° to its shortest bond (to S)", "isotope": "209Bi", "quadrupole_coupling_size_MHz": 47.4, "highest_NQR_line_MHz": 7.9}, "S1": {"Vzz_1e21_V_per_m2": 5.36, "asymmetry": 0.01, "isotope": "33S", "quadrupole_coupling_size_MHz": 8.99, "highest_NQR_line_MHz": 4.5}, "S2": {"Vzz_1e21_V_per_m2": 5.39, "asymmetry": 0.01, "isotope": "33S", "quadrupole_coupling_size_MHz": 9.05, "highest_NQR_line_MHz": 4.52}}}, "structure": {"cell": {"a": 7.032, "b": 12.176, "c": 7.635, "beta": 107.88}, "sites": [["K", "2a", 0, 0, 0], ["K", "4g", 0, 0.336, 0], ["Y", "4h", 0, 0.1669, 0.5], ["Bi", "2d", 0, 0.5, 0.5], ["S", "4i", 0.2278, 0, 0.7065], ["S", "8j", 0.2397, 0.3295, 0.7073]], "relaxed_in": "r²SCAN+rVV10", "starting_structure": "a calculated one from the Alexandria database"}, "ground_state": {"method": "r²SCAN+rVV10", "program": "dft", "energy_above_hull_meV_per_atom": 0, "magnetic_order": "none"}, "notes_on_the_results": {"notes": ["By Löwdin's projections, Bi's p orbital along the axis of Vzz holds 0.73 electrons, and the two across it 0.69 each on average. These counts move charge from anions to cations, so they compare only between sites with like neighbours, and to about 0.03 electron. In our tests an imbalance of under 0.2 electron followed the gradient poorly."]}, "run_times": {"this_property": ["r²SCAN+rVV10 single point with electric field gradients (12 atoms, 135 k-points, 800 eV cutoff): 22 s on 16 vCPUs (Intel Xeon).", "r²SCAN+rVV10 single point (12 atoms, 135 k-points): 14 s on 16 vCPUs (Intel Xeon).", "Together these used 9.6 vCPU-minutes."]}}